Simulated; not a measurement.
{"formula": "Mg6Au5", "space_group": "Immm", "property": "optical response and colour of a metal", "method": {"name": "r²SCAN", "program": "dft", "known_error": "In our tests on 21 metals, its reflectance near 633 nm missed the measured one by 4 percentage points in the median, but by 19 to 28 in copper, TiN and AuAl₂, and in an earlier test by 38 in VN."}, "notes": ["The spectrum is that of independent particles, without local fields or spin–orbit coupling. The free electrons' damping isn't calculated, but taken as 0.1 eV. The transitions between bands are smeared by 0.1 eV, and their lifetimes, which would smooth peaks and dips, are left out.", "A reflectance is a flat surface's at normal incidence, and the colour is that of its mirror reflection in daylight. They and ε are means over polarisations. The film is free-standing and has that mean ε, and the sunlight is AM1.5G. The sphere is far smaller than the wavelength, and a value for a range is a mean over photon energy.", "r²SCAN puts the filled d bands of Au too high, so any transitions from them begin too low, in a true metal by some tenths of an eV.", "The lowest plasmon is taken as the first energy at which ε₁ rises through zero with an ε₂ under 2, or under 5 if that zero is sharp. The strongest peak of energy loss can lie far higher. Over 8 eV ε₁ often grazes zero, so the plasmon can be many eV wide, and another zero could have counted. Its energy hasn't been tested against measurement."], "structure": {"cell": {"a": 4.588, "b": 6.512, "c": 13.722}, "sites": [["Mg", "4g", 0, 0.2554, 0], ["Mg", "8l", 0, 0.2472, 0.3379], ["Au", "2b", 0, 0.5, 0.5], ["Au", "4i", 0, 0, 0.1721], ["Au", "4j", 0.5, 0, 0.3333]], "relaxed_in": "r²SCAN", "starting_structure": "a calculated one from the Alexandria database"}, "values": {"unscreened_plasma_energy_of_free_electrons_eV": 6.33, "least_unscreened_plasma_energy_over_polarisations_eV": 5.9, "polarisation_of_plasmon_and_onset": "none, as they are those of the mean ε", "lowest_plasmon_eV": 8.21, "interband_onset_eV": null, "reflectance_percent": {"450 nm": 81, "550 nm": 81, "633 nm": 80, "650 nm": 81}, "permittivity_at_633_nm": {"ε1": -22, "ε2": 14}, "interband_ε2": {"0.5 eV": 111, "0.75 eV": 80, "1 eV": 48, "1.25 eV": 33, "1.5 eV": 24, "2 eV": 14, "3 eV": 4.0, "5 eV": 3.6}, "plasmonic_quality_−ε1/ε2_at_633_nm": 1.5, "colour_CIELAB": {"L*": 92, "a*": -1, "b*": 0, "C*": 1}, "sunlight_absorbed_by_an_opaque_piece_percent": 18, "daylight_through_a_10_nm_film_percent": 25, "width_of_hyperbolic_range_eV": 0.0, "absorption_of_a_small_sphere_in_water_um2_per_um3": {"400 to 700 nm": 11, "700 to 1350 nm": 2.2}, "mean_interband_ε2_from_800_to_2500_nm": 55}, "ground_state": {"method": "r²SCAN", "program": "dft", "energy_above_hull_meV_per_atom": 19, "magnetic_order": "none"}, "notes_on_the_results": {"notes": ["The free electrons' plasma energy is 6.33 eV (6.5 along a, 6.5 along b and 5.9 along c). With the transitions between bands, the lowest plasmon lies at 8.21 eV, where the mean ε₁ rises through zero and ε₂, with the free electrons' part, is 1.6.", "Up to 8 eV, the mean ε₂ of the transitions between bands has a local peak of 3.9 at 5.2 eV. It is already over 1 at 0.3 eV, the lowest energy that is looked at, so no onset is given. A clear window, in which it stays under 1 just above the plasmon, is looked for only where the plasmon lies under 5 eV.", "At 633 nm, depending on the polarisation, it reflects 79% along a, 84% along b and 77% along c, a contrast of 7 points.", "Between 0.5 and 5 eV, a small sphere of it in water absorbs with its most prominent peak at 4.10 eV, where its cross-section for each volume is 198 μm² per μm³ and ε is −3.0 + 2.0i. The sphere's plasmon needs ε₁ near −3.5 and a small ε₂.", "The remaining notes are on the crystal's structure and ground state.", "The crystal's relaxation began in space group C2/m with 11 atoms in the primitive cell, and ended within 0.03 Å of the higher symmetry of space group Immm."]}, "run_times": {"this_property": ["r²SCAN single point with independent-particle optics (11 atoms, 320 k-points, 160-point k-mesh for the optics, 140 bands, k·p interpolation between the k-points): 42 s on 16 vCPUs (AMD EPYC)."]}}